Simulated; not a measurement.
{"formula": "Ba2RuIrGa6", "space_group": "Fm-3m", "property": "relaxed structure and formation energy", "method": {"name": "r²SCAN", "program": "dft", "known_error": "On alloys and other crystals with few anions or none in our tests, it missed measured formation enthalpies by 0.05 eV per atom and volumes by 1.5% on average. Its competing phases and elements may have used any of our builds. Put on one zero, their energies agreed within 0.13 meV per atom in nine of ten, but about one magnetic run in fifty ended in another state."}, "notes": ["A learned potential took the relaxation's first steps, and DFT finished it. No distortion of lower symmetry was looked for, except any that an order of spins or orbitals brings, so the crystal may be unstable against one.", "The values with spin–orbit coupling rest on a further run, with no atom moved. All the others leave it out.", "The hull is built from a list of measured and predicted phases of these elements, in the same method. Most of those were relaxed by a learned potential and then loosely by DFT, which in a few left the potential's cell as it was.", "In our tests the cohesive energies of 22 transition metals missed by 0.4 eV per atom on average, and a compound carries its elements' errors in proportion.", "The states at the Fermi level are averaged over about 0.1 eV.", "The formation energy is relative to bcc Ba, hcp Ru, fcc Ir and α-Ga.", "Our list of phases has no other structure of this formula, so none was compared."], "values": {"formation_energy_eV_per_atom": -0.545, "energy_above_hull_meV_per_atom": 16, "cohesive_energy_eV_per_atom": 4.0, "band_gap_eV": 0.0, "states_at_fermi_level_per_eV_per_atom": 0.34, "unenhanced_sommerfeld_coefficient_mJ_per_K2_per_mol_of_atoms": 0.8, "density_g_per_cm3": 7.23, "volume_Å3_per_atom": 22.64, "magnetic_order": "none", "formation_energy_with_spin_orbit_eV_per_atom": -0.542, "band_gap_with_spin_orbit_eV": 0.0, "states_at_fermi_level_with_spin_orbit_per_eV_per_atom": 0.34, "dimensions_of_bonding": 3, "is_polar": false, "nearest_neighbours_Å": {"Ru–Ga": 2.41, "Ir–Ga": 2.43, "Ba–Ga": 3.42}, "neighbours": {"Ba": "12 Ga at 3.42 Å [cuboctahedron]", "Ru": "6 Ga at 2.41 Å [octahedron]", "Ir": "6 Ga at 2.43 Å [octahedron]", "Ga": "1 Ru at 2.41 Å, 1 Ir at 2.43 Å (Ru–Ga–Ir 180°), 8 Ga (4 at 3.40 and 4 at 3.44 Å) and 4 Ba at 3.42 Å"}, "lowest_mixture_of_other_formulas": [{"formula": "BaIrGa3", "space_group": "Imma", "share_of_atoms": 0.5, "formation_energy_eV_per_atom": -0.593, "structure_is_from": "OQMD"}, {"formula": "BaRuGa3", "space_group": "Pm-3m", "share_of_atoms": 0.5, "formation_energy_eV_per_atom": -0.529, "structure_is_from": "Alexandria"}], "energy_above_that_mixture_meV_per_atom": 16}, "structure": {"cell": {"a": 9.675}, "sites": [["Ba", "8c", 0.25, 0.25, 0.25], ["Ru", "4a", 0, 0, 0], ["Ir", "4b", 0.5, 0.5, 0.5], ["Ga", "24e", 0.2486, 0, 0]], "relaxed_in": "r²SCAN", "before_relaxation": {"source": "a calculated one from the Alexandria database", "space_group": "Fm-3m", "cell": {"a": 9.762}, "sites": [["Ba", "8c", 0.25, 0.25, 0.25], ["Ru", "4a", 0, 0, 0], ["Ir", "4b", 0.5, 0.5, 0.5], ["Ga", "24e", 0.2486, 0, 0]]}}, "notes_on_the_results": {"notes": ["No lower state came from starting with parallel or opposed spins."]}, "run_times": {"relaxation_and_ground_state": ["The learned potential PET-MAD, first guess at the structure, which DFT may not use (10 atoms): 15 s on 4 vCPUs (AMD EPYC).", "r²SCAN single point, 6 runs (10 atoms): from 6 s (5×5×5 k-mesh, light settings) to 11 s (432 k-points) on 4 vCPUs (AMD EPYC), summing to 50 s.", "r²SCAN single point, 2 runs (20 atoms, 108 k-points, spin-polarised, light settings): 16 s each on 16 vCPUs (AMD EPYC).", "r²SCAN relaxation (10 atoms, 6×6×6 k-mesh, 5 steps): 12 s on 4 vCPUs (AMD EPYC).", "r²SCAN single point with band energies (10 atoms, 6×6×6 k-mesh, bands at 45 k-points): 14 s on 4 vCPUs (AMD EPYC).", "r²SCAN single point with density of states (10 atoms, 5×5×5 k-mesh, 10×10×10 k-mesh for the density of states): 16 s on 4 vCPUs (AMD EPYC).", "r²SCAN+SOC single point with density of states (10 atoms, 5×5×5 k-mesh, 10×10×10 k-mesh for the density of states): 15 s on 16 vCPUs (AMD EPYC).", "Together these used 20 vCPU-minutes."]}}